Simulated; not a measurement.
{"formula": "Hf4GaPN2", "space_group": "P-6m2", "property": "Bader charges", "method": {"name": "r²SCAN, with Bader's analysis of the density", "program": "our DFT code", "known_error": "In our tests on over 100 crystals, our DFT code's and VASP's mean charges of an element differed by 0.01 e in the median, and by about 0.3 e at most, in perchlorates, where our DFT code's match a calculation with all the electrons."}, "notes": ["Sites are numbered by element in the order of the structure's list, and are given only where an element's atoms differ by 0.05 e or more.", "A Bader charge is not an oxidation state: in a salt it's usually smaller, and in an alloy it also counts how the atoms share the space.", "Our own script averages the atoms' charges, and gives any maximum of the density on a bond between two like atoms of a non-metal or metalloid to those atoms.", "Electrons between the atoms, as in an electride, count as an atom's unless the density has a maximum there.", "The values leave out spin–orbit coupling."], "structure": {"cell": {"a": 3.29, "c": 12.805}, "sites": [["Hf", "2g", 0, 0, 0.3625], ["Hf", "2h", "1/3", "2/3", 0.1689], ["Ga", "1a", 0, 0, 0], ["P", "1d", "1/3", "2/3", 0.5], ["N", "2i", "2/3", "1/3", 0.2631]], "relaxed_in": "r²SCAN", "starting_structure": "a calculated one from the Open Quantum Materials Database"}, "values": {"mean_charges_e": {"Hf": 1.7, "Ga": -1.16, "P": -1.65, "N": -2.0}, "charges_of_unlike_sites_e": {"Hf1": 1.8, "Hf2": 1.61}, "mean_basin_volumes_Å3": {"Hf": 13.1, "Ga": 23.1, "P": 20.0, "N": 12.3}}, "ground_state": {"method": "r²SCAN", "program": "our DFT code", "energy_above_hull_meV_per_atom": 96, "magnetic_order": "none"}, "run_times": {"this_property": ["Our DFT code, r²SCAN single point with Bader charges (8 atoms, 900 k-points): 28 s on 4 vCPUs (AMD EPYC)."]}}